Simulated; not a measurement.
{"formula": "CaMg2BiP", "space_group": "P3m1", "property": "large polarons", "method": {"name": "r²SCAN+rVV10, by Fröhlich's model and Feynman's solution of it, from the band masses, the Born charges and the vibrations at Γ, with the response to a field in r²SCAN", "program": "dft", "known_error": "In our tests on six simple semiconductors and halides, the electrons' coupling lay within 20% of the value that follows from measurements in five (listed by Devreese, arXiv:cond-mat/0004497) and was half of it in CuCl (whose measured phonon we took from memory), and holes, edges of d or f bands and compounds of Pb, Bi or Po weren't tested."}, "notes": ["Spin–orbit coupling is left out. Where an edge is made of the levels of Bi, other than s levels, it can change that carrier's mass severalfold, and the other values change with the mass.", "Masses are in electron masses, at the polar phonons' energy from each band edge, and α is the Fröhlich coupling. The model leaves out short-range forces, which can trap a carrier whatever its α.", "The remaining notes are on the crystal's structure and ground state.", "Without spin–orbit coupling, the gap in r²SCAN+rVV10 of a compound of Pb, Bi or Po can be far wider than the real one, as it is in PbTe and Bi₂Te₃.", "With spin–orbit coupling a gap in r²SCAN+rVV10 is usually too narrow, so it needn't be nearer the real one than the gap without."], "caution": "Some of these results are doubtful; see the notes after them.", "values": {"electron_frohlich_coupling": 0.798, "electron_polaron_binding_meV": 27, "electron_polaron_mass_m_e": 0.51, "hole_frohlich_coupling": 0.653, "hole_polaron_binding_meV": 22, "hole_polaron_mass_m_e": 0.47, "mean_longitudinal_polar_phonon_meV": 33}, "structure": {"cell": {"a": 4.475, "c": 7.311}, "sites": [["Ca", "1a", 0, 0, 0], ["Mg", "1b", "1/3", "2/3", 0.3309], ["Mg", "1c", "2/3", "1/3", 0.5899], ["Bi", "1b", "1/3", "2/3", 0.7403], ["P", "1c", "2/3", "1/3", 0.2336]], "relaxed_in": "r²SCAN+rVV10", "starting_structure": "a calculated one from the Open Quantum Materials Database"}, "ground_state": {"method": "r²SCAN+rVV10", "program": "dft", "energy_above_hull_meV_per_atom": 65, "magnetic_order": "none"}, "notes_on_the_results": {"notes": ["ε∞ is 8.89 and ε₀ is 15.5, and 1/ε∞ − 1/ε₀, as a mean over directions, is 0.0480. The longitudinal polar modes that screen most lie between 20 and 41 meV.", "Electrons, at M: the conductivity mass is 0.41, and α uses ⟨√m⟩² = 0.65. Summed over the polar modes, α is 0.80, and with a mean phonon of 33 meV the length √(ħ/2mω) is 13.3 Å. The polaron is bound by 26.6 meV, and its mass is 0.51. With the band's anisotropy, the coupling adds to the polaron's mass, to first order, as α = 1.24 would in a round band. By direction and band, the masses run from about 0.15 to 8.8 or more, so one mass stands for them only roughly.", "Holes, at Γ: the conductivity mass is 0.41, and α uses ⟨√m⟩² = 0.44, over 2 bands. Summed over the polar modes, α is 0.65, and with a mean phonon of 33 meV the length √(ħ/2mω) is 16.2 Å. The polaron is bound by 21.8 meV, and its mass is 0.47. With the band's anisotropy, the coupling adds to the polaron's mass, to first order, as α = 0.74 would in a round band. By direction and band, the masses run from about 0.10 to 1.8 or more, so one mass stands for them only roughly.", "Each band within 0.12 eV of an edge is calculated out to 0.4 Å⁻¹ from it, and interpolated smoothly between the calculated directions. The conductivity mass is from the carriers' mean squared speed in those bands, by Boltzmann's weights. Their kT is set to two fifths of the phonons' energy, so that a parabolic band's current would be carried at that energy.", "For the coupling and the range of masses, a band is taken as a parabola in each direction, which understates α and the polaron's mass where it flattens further out. Where it doesn't reach the phonons' energy, the parabola is fitted where it comes nearest to that, and is rough. In the coupling, a split-off band counts by its Boltzmann factor at 300 K, or is left out if it's over 0.04 eV away and flat in some direction. A polaron's mass is the conductivity mass times the factor that Feynman's whole solution gives for the ellipsoid that best fits its band.", "With so narrow a calculated gap, ε∞ and a light band's mass can be far off, and the polarons' values with them.", "Spin–orbit coupling more than halves the gap in r²SCAN+rVV10, so these values, which leave it out, may be far off."]}, "run_times": {"this_property": ["r²SCAN+rVV10 finite-difference Γ-point phonons with their ground state (5 atoms, 240 k-points): 22 s on 16 vCPUs (AMD EPYC).", "r²SCAN DFPT permittivity and Born charges with their ground state (5 atoms, 240 k-points, 648-point k-mesh for the density and further k-points of its own for the field's response): 27 s on 16 vCPUs (AMD EPYC).", "r²SCAN+rVV10 single point with band energies, 2 runs (5 atoms, 100 k-points): 13 s (bands at 98 k-points) and 13 s (bands at 56 k-points) on 4 vCPUs (Intel Xeon).", "r²SCAN+rVV10 single point with band energies (5 atoms, 100 k-points, bands at 169 k-points): 31 s on 4 vCPUs (Intel Xeon).", "Together these used 17 vCPU-minutes."]}}